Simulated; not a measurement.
{"formula": "Y8Ni2Pd", "space_group": "C2/m", "property": "electric field gradients and quadrupole couplings", "method": {"name": "r²SCAN", "program": "our DFT code", "known_error": "In our tests on 74 crystals, none a known magnet or with a U, 83 quadrupole couplings lay typically 10% from the measured ones, but small ones can be far off, and in four salts with nearly degenerate d orbitals Fe's Mössbauer splittings were mostly 1.6 to 3 times too large."}, "notes": ["The gradients are for atoms at rest. Vzz is the tensor's principal value of largest size. A coupling is the size of eQVzz/h, for the isotope's tabulated quadrupole moment Q (Stone, IAEA, INDC(NDS)-0833, 2021). A site's number counts its element's sites in the structure's order.", "The gradient at Pd is what is left of large parts that cancel. In our repeats of gradients over 0.3 × 10²¹ V/m² that passed our other checks, our DFT code's and VASP's sizes differed by over a quarter at 3 of 36 sites of Pd and 12 of 55 of Pt.", "The gradient at Ni is less sure than the known error says. In our repeats of gradients over 0.3 × 10²¹ V/m² that passed our other checks, our DFT code's and VASP's sizes differed by over a quarter at 17 of 48 sites of Ni and 12 of 44 of Ir, against 4% of all others.", "The gradients are those of the magnetic state, whose order, uneven filling of the orbitals or slight distortion can give a site a gradient or an asymmetry that the structure's symmetry forbids. Where it makes a site's atoms differ, the largest is given. An NQR line leaves out the hyperfine field of that order, which would split it."], "caution": "Some of these results are doubtful; see the notes after them.", "structure": {"cell": {"a": 17.502, "b": 5.06, "c": 6.643, "beta": 107.27}, "sites": [["Y", "4i", 0.0924, 0, 0.4579], ["Y", "4i", 0.1755, 0, 0.9873], ["Y", "4i", 0.3003, 0, 0.6636], ["Y", "4i", 0.4622, 0, 0.2091], ["Ni", "4i", 0.3193, 0, 0.2763], ["Pd", "2a", 0, 0, 0]], "relaxed_in": "r²SCAN", "starting_structure": "a calculated one from the Alexandria database"}, "values": {"sites": {"Y1": {"Vzz_1e21_V_per_m2": 4.69, "asymmetry": 0.86}, "Y2": {"Vzz_1e21_V_per_m2": -3.36, "asymmetry": 0.29}, "Y3": {"Vzz_1e21_V_per_m2": 2.62, "asymmetry": 0.88}, "Y4": {"Vzz_1e21_V_per_m2": 2.17, "asymmetry": 0.67}, "Ni": {"Vzz_1e21_V_per_m2": -3.79, "asymmetry": 0.91, "Vzz_axis": "along b", "isotope": "61Ni", "quadrupole_coupling_size_MHz": 14.8, "highest_NQR_line_MHz": 8.38}, "Pd": {"Vzz_1e21_V_per_m2": -2.06, "asymmetry": 0.76, "isotope": "105Pd", "quadrupole_coupling_size_MHz": 32.9, "highest_NQR_line_MHz": 9.06}}}, "ground_state": {"method": "r²SCAN", "program": "our DFT code", "energy_above_hull_meV_per_atom": 62, "magnetic_order": "ferromagnetic"}, "notes_on_the_results": {"notes": ["By Löwdin's projections, Ni's d orbitals hold 8.84 electrons, and dxy + dx²−y² − (dxz + dyz)/2 − dz² is +0.06, with z along the axis of Vzz. These counts move charge from anions to cations, so they compare only between sites with like neighbours, and to about 0.03 electron. A positive imbalance makes Vzz more positive, but uneven p orbitals, which aren't counted, often outweigh it.", "At Y1, Y2, Y3, Y4 and Pd, a coarser mesh of k-points may change the gradient by up to a quarter, or by 0.04 × 10²¹ V/m² where it is small.", "Where the asymmetry is near 1, Vzz's sign and axis say little.", "The remaining notes are on the crystal's structure and ground state.", "DFT often gives a metal weak moments that the real one lacks, so this one's may not be real."]}, "run_times": {"this_property": ["Our DFT code, r²SCAN single point with electric field gradients, 2 runs (11 atoms, spin-polarised): 56 s (320 k-points) and 2.4 min (768 k-points) on 16 vCPUs (AMD EPYC).", "Our DFT code, r²SCAN single point (11 atoms, 320 k-points, spin-polarised): 73 s on 16 vCPUs (AMD EPYC).", "Together these used 73 vCPU-minutes."]}}